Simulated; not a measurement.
{"formula": "Co4Nb2O9", "space_group": "P-3c1", "property": "dielectric response", "method": {"name": "r²SCAN+U (U = 2.3 eV on Co) finite displacements for the vibrations and the Born charges, by forces and Berry phases, and HSE06 perturbation theory for the electronic permittivity, at 0 K, in its magnetic order", "program": "dft", "known_error": "In our tests of this method on magnetic insulators in which HSE06 gave a value, most of them with a U, the electronic permittivity was typically 5% from the measured one (12 crystals, whose mean errors reached 10%), and the static one typically 7% (15, many measured at room temperature, whose mean errors reached 21%)."}, "notes": ["Perturbation theory here doesn't take r²SCAN with spin, so the electronic permittivity is HSE06's, on the same structure.", "The indices and the reflectance, at normal incidence, hold well below the gap and above the vibrations, and the polarisability is by Clausius and Mossotti's relation. A single permittivity is a mean over directions, and the single index and the reflectance follow from the mean electronic permittivity. The principal indices are listed lowest first, and the birefringence is their spread.", "Tensors have x along a and y in the plane of a and b, and a Born tensor is that of the atom at its site's listed position, with a row for each direction of the field. An element's sites are numbered in the structure's order.", "The listed frequencies are harmonic, at Γ and transverse, with each degenerate set given once. Stability away from Γ wasn't calculated.", "The remaining notes are on the crystal's structure and ground state.", "In our tests on oxides, the gap in r²SCAN with a U missed measured ones by 0.5 eV on average, and was about as often too wide as too narrow.", "r²SCAN+U can choose the wrong magnetic order, or give one to a crystal that really has none."], "values": {"static_permittivity": 18.1, "electronic_permittivity": 4.83, "ionic_permittivity": 13.3, "refractive_index": 2.2, "principal_refractive_indices": [2.137, 2.226, 2.226], "birefringence": 0.089, "reflectance_below_the_gap": 0.14, "electronic_polarisability_Å3_per_formula_unit": 21.9, "static_permittivity_tensor": [[17.2, 0, 0], [0, 17.2, 0], [0, 0, 19.9]], "electronic_permittivity_tensor": [[4.96, 0, 0], [0, 4.96, 0], [0, 0, 4.57]], "born_charges_e": [{"site": "Co1", "mean": 2.59, "tensor": [[2.49, 0.06, 0], [-0.06, 2.49, 0], [0, 0, 2.77]]}, {"site": "Co2", "mean": 2.22, "tensor": [[2.4, -0.06, 0], [0.06, 2.4, 0], [0, 0, 1.85]]}, {"site": "Nb", "mean": 6.14, "tensor": [[6.35, 0.09, 0], [-0.09, 6.35, 0], [0, 0, 5.71]]}, {"site": "O1", "mean": -2.47, "tensor": [[-3.11, 0, 0], [0, -1.69, 0.42], [0, 0.3, -2.61]]}, {"site": "O2", "mean": -2.41, "tensor": [[-1.86, 0.82, 0.59], [0.71, -3.24, -0.78], [0.69, -0.9, -2.14]]}], "infrared_active_frequencies_cm-1": [58, 140, 147, 185, 219, 229, 241, 252, 254, 268, 341, 364, 373, 383, 426, 431, 557, 558, 564, 566, 719], "permittivity_that_each_adds": [0.74, 0.39, 0.18, 0.36, 1.0, 0.01, 0.27, 2.09, 3.03, 0.07, 0.69, 0.17, 1.22, 0.0, 0.8, 0.2, 0.08, 0.43, 0.02, 1.48, 0.07], "other_optical_frequencies_cm-1": [75, 123, 126, 126, 137, 154, 167, 172, 180, 182, 190, 210, 243, 248, 261, 291, 302, 302, 346, 346, 353, 359, 365, 380, 408, 425, 439, 444, 559, 607, 608, 611, 613, 652, 766, 776, 780], "highest_polar_longitudinal_frequency_cm-1": 769}, "measured": ["Measured: highest zone-centre phonon 781 cm⁻¹ (polycrystal, 295 K, Raman).", "Measured: static permittivity 11 (ceramic, microwave frequency)."], "structure": {"cell": {"a": 5.183, "c": 14.096}, "sites": [["Co", "4d", "1/3", "2/3", 0.0158], ["Co", "4d", "1/3", "2/3", 0.3056], ["Nb", "4c", 0, 0, 0.1415], ["O", "6f", 0.2874, 0, 0.25], ["O", "12g", 0.023, 0.3421, 0.9158]], "relaxed_in": "r²SCAN+U (U = 2.3 eV on Co)", "starting_structure": "a measured one from the Crystallography Open Database"}, "ground_state": {"method": "r²SCAN+U", "program": "dft", "energy_above_hull_meV_per_atom": 1, "magnetic_order": "antiferromagnetic"}, "notes_on_the_results": {"notes": ["Of the 13.3 that the ions add to the mean permittivity, 3.03 comes from the vibration at 254 cm⁻¹ (kinetic energy 73% O and 26% Nb), 2.09 from that at 252 cm⁻¹ (72% O and 26% Co) and 1.48 from that at 566 cm⁻¹ (86% O and 14% Nb). The lowest vibration that adds 0.1 or more is at 58 cm⁻¹ (41% Nb, 38% Co and 21% O), and adds 0.74. The polar vibrations' mean frequency, weighted by what each adds and taken over inverse squares, is 183 cm⁻¹.", "The lowest optical vibration's kinetic energy is 41% Nb, 38% Co and 21% O, and the highest one's 95% O.", "The structure's symmetry forbids piezoelectricity.", "For comparison, the crystal was relaxed again and calculated wholly in PBEsol, with a U of 3.32 eV on Co. Its volume there is 1.7% smaller. Its gap on the k-mesh is then 2.04 eV. That gives a mean electronic permittivity of 6.16 and a static one of 21.3, with the lowest vibration at 48 cm⁻¹. That relaxation, and any run in PBEsol with phonons or Berry phases, count in this record's times, but not in its values."]}, "run_times": {"this_property": ["r²SCAN+U finite-difference Γ-point phonons with their ground state (30 atoms, 54 k-points, spin-polarised): 40 min on 16 vCPUs (AMD EPYC).", "r²SCAN+U single point with Berry-phase polarisation, 16 runs (30 atoms, 72 k-points, spin-polarised): 2.1 to 7.7 min each on 16 vCPUs, summing to 65 min.", "HSE06 single point (30 atoms, 36 k-points, spin-polarised): 6.3 min on 16 vCPUs (Intel Xeon).", "HSE06 DFPT permittivity and Born charges with their ground state (30 atoms, 36 k-points, spin-polarised): 18 min on 32 vCPUs (AMD EPYC).", "PBEsol+U single point, 2 runs (30 atoms, 36 k-points, spin-polarised): 15 to 33 s each on 4 vCPUs (AMD EPYC).", "PBEsol+U single point (30 atoms, 144 k-points, spin-polarised): 25 s on 16 vCPUs (Intel Xeon).", "PBEsol+U search for the lowest filling of the orbitals (30 atoms, 9 k-points, spin-polarised, light settings): 1.8 min on 4 vCPUs (Intel Xeon).", "PBEsol+U relaxation (30 atoms, 36 k-points, spin-polarised, 6 steps): 68 s on 16 vCPUs (AMD EPYC).", "PBEsol+U single point with band energies, 2 runs (30 atoms, 144 k-points, spin-polarised): 24 s (bands at 23 k-points) and 33 s (bands at 48 k-points) on 16 vCPUs (AMD EPYC).", "PBEsol+U DFPT Γ-point phonons, permittivity and Born charges with their ground state (30 atoms, 54 k-points, 80-point k-mesh for the field's response in a reduced basis, spin-polarised): 53 min on 16 vCPUs (AMD EPYC).", "Together these used 54 vCPU-hours."]}}